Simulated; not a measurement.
{"defect": "a vacancy of O", "passivant": "2 F", "place": "1.0 Å into the amorphous HfO₂ from interface 1, amorphous InGaZn₄O₇ under amorphous HfO₂", "stack": "amorphous HfO₂ on amorphous InGaZn₄O₇", "series": ["the passivants of one O vacancy (at O191, a vacancy of O) in a stack of amorphous HfO₂ on amorphous InGaZn₄O₇, by the passivant", "2 F at the O vacancy of amorphous HfO₂ in a stack of amorphous HfO₂ on amorphous InGaZn₄O₇, by its depth at interface 1, amorphous InGaZn₄O₇ under amorphous HfO₂"], "model": "The clean cell has 263 atoms and is 11.0 × 11.0 Å in the plane. It repeats 14 Å of amorphous InGaZn₄O₇ and 12 Å of amorphous HfO₂, with no vacuum. The periodic stack has 14 Å of amorphous InGaZn₄O₇ and 12 Å of amorphous HfO₂, with two abrupt interfaces and no hydrogen. Both glasses were melted and quenched together, with walls to keep their cations from mixing, on the learned potential NEP89, and then annealed on the learned potential PET-MAD, while a restraint kept the layers from polarising along the normal. This one was chosen from 10 that r²SCAN relaxed, by their energies, gaps, built-in fields and odd coordinations. r²SCAN aged it by keeping whichever of 560 local disturbances lowered it, and relaxed its atoms and its period at a fixed area. It is one model of many possible local structures.", "method": "Plane-wave PAW DFT in our DFT code, with waves that fade out about a cutoff of 510 eV and end at 561, the one k-point (¼, ¼, ¼) and 0.01 eV of Gaussian smearing. The meta-GGA r²SCAN and the screened hybrid HSE06 each relaxed all the atoms, at a fixed lattice. The learned potential PET-MAD, which knows no charge, relaxed 72 starts of the bare defect and 54 with the passivant, and proposed their forms. Rough neutral single points, and then the relaxed states' orbitals, suggested which charges could be stable with the Fermi level between about 0.0 and 4.1 eV on HSE06's scale below. No charge past ±4 was tried, nor past ±2 in a cell that differs from the clean one only by an O atom or an added H. r²SCAN relaxed the likeliest forms, and any that were built by rule, with the charge +2, +1 or 0 when bare and +2, +1 or 0 with the passivant. In each charge that the bare defect or the passivated one held, it also relaxed any new form among the lowest two that another learned potential found from those forms and 32 or more distortions. For the bare and the passivated defect that search had two rounds, whose starts and forms are counted together, repeats included. The second had more and other distortions, and handed up to twice as many forms to r²SCAN. HSE06 relaxed the lowest of them, and further starts. Each charge's lowest state was then solved again with a free spin and a search for lower electronic states. A charge counts only if it stays at the defect, and its periodic images are removed by this study's own solution of Komsa and Pasquarello's model for layered dielectrics. The single points are only of the charges that HSE06 holds. So small a cell can't show a shallow level. A layer's band edges are calculated apart, in the same functional on a k-mesh, and lined up by the potential at its inner atoms. They are the bulk material's, and lack a thin layer's confinement, though a monolayer's are those of the lone sheet. A crystal's have r²SCAN's shift from spin–orbit coupling, which nothing else has, and a glass's lie in the tails of its bands. No energy has vibrations or temperature.", "known_errors": "Against 10 measured activation energies of H₂'s reaction with dangling bonds and of the H's loss, with zero-point terms, HSE06 was 0.35 eV off on average (16% of their size). That missed our marks, but beat predicting no change between like cases. The others' mean misses were: HISS 0.36 eV (17%), r²SCAN 0.39 eV (18%). At the Si and Ge of a channel, its barriers counted from H₂ in the gas were on average 0.33 eV too low (21%), and its energies to free an H atom 0.48 eV too high (18%). Some of the measured barriers count from H₂ dissolved in the oxide, which could move that first error by 0.1 eV (6%) either way. Those are all in Si, SiGe, SiC or SiO₂, and no other material's, passivant's or step's energy was checked. r²SCAN's anharmonic X–H stretches were on average 2.6% from 12 measured ones, some of them on free surfaces. That failed our check, as it did no better between like cases than predicting no change. Against 10 measured levels of dangling bonds at Si and SiC under SiO₂, HSE06 was 0.58 eV off on average (28% of the gap). That failed our check, as it did no better between like cases than predicting no change. On Si its +1/0 levels were on average 0.31 eV too low (28%), and its 0/−1 levels 0.13 eV too high (12%). On SiC those of a C adatom over a second-layer C, which may not be the measured centre, were 2.01 eV too high (62%). Against 46 measured levels of main-group defects in bulk crystals, placed in the middle of such stacks' channels, HSE06 gave a value for 43, and was 0.13 eV off on average (7% of the gap). That missed our marks, but beat predicting no change between like cases. Against 24 measured levels of transition metals placed likewise, HSE06 was 0.18 eV off on average (13% of the gap). That passed our check. Against 9 measured levels in insulators, which are less surely assigned, HSE06 gave a value for 7, and was 0.54 eV off on average (8% of the insulator's calculated gap), mostly too low. That missed our marks, but beat predicting no change between like cases. Against 36 measured valence offsets at insulators, HSE06 was 0.73 eV off on average (36% of their size), mostly too low. That missed our marks, but beat predicting no change between like cases. HSE06's isotropic hyperfine couplings were a median of 22% from 9 measured ones. That missed our marks, but beat predicting no change between like cases. A 4×4 k-mesh moved r²SCAN's formation energies of seven defects by up to 0.03 eV (about 1%) in a stack on Si that is 12 Å wide, and a Si vacancy's by 0.18 eV (about 5%) in one of 11 Å. The search for forms had one round unless the method says two, and it can miss a lower one, above all in a glass. After one round, a harder search put some charge over 0.1 eV lower in r²SCAN in 18 of 70 random defects, by 0.55 eV on average (19% of those formation energies) and up to 1.3. After two, a third round did so in 8 of 50 others, by 0.47 eV on average (23% of those formation energies) and up to 1.0. A state with fewer than two unpaired electrons had our DFT code's light search for lower electronic states, and its standard one lowered none of 180 such states. In 139 defects, VASP's r²SCAN levels on the same structures differed by 0.02 eV on average (0.8% of the first layer's HSE06 gap). In 73 cases drawn at random, a wider search from another seed found a passivated form over 0.1 eV lower in r²SCAN for 21, by up to 3.44 eV (74% of its binding energy). In 69 cases, VASP's r²SCAN binding energy on the same structures differed by 0.03 eV on average (0.5%).", "notes": ["The lone interstitial: In HSE06's charge −1 it brings the new bonds Zn59–O122, O139–Hf175, Hf158–F264, Hf159–F264 and Hf172–F264. Charge +1 is lower in part of the gap, with holes in a new bond between two of the stack's anions beside the F. At the valence edge only the ion is used, since such a glass can trap holes in that way by itself.", "Where a charge has rebonded, that goes into its binding and reaction energies too.", "In HSE06 the valence band of amorphous HfO₂ reaches into the gap of amorphous InGaZn₄O₇, to 0.27 eV, so a level or a Fermi level under that lies in that band.", "Bare: In HSE06's charge +2 every held start rebonded, so that the defect left the site at which it was made, or spread into the glass. A level to a charge that stayed includes that rearrangement, which needn't be undone when the carrier returns.", "Bare: No vacancy was annealed. An ionic glass can close up around an ionised one, so charge +2 may reach lower forms, which would raise its levels. In two bulk cells of amorphous IGZO, anneals gained 0.5 to 0.9 eV, though much of that may have been the glass's own ageing.", "Bare: The defect may have further levels in its own layer's wider gap, since a charge whose orbital lies in the bands of amorphous InGaZn₄O₇ can't be kept on it here.", "Bare: At a level outside the gap of amorphous InGaZn₄O₇, one of the two charges would in time give its carrier to those bands. It stays at the defect here, since this thin cell's gap is wider or its own atoms hold it.", "With the passivant: Other charges were tried only in r²SCAN, which gave none that HSE06 took up. This cell can't show a shallow level.", "With the passivant: The defect may have further levels in its own layer's wider gap, since a charge whose orbital lies in the bands of amorphous InGaZn₄O₇ can't be kept on it here.", "Bare: In a separate study, in a cell of twice the area, charge +1 didn't stay at the defect or gave no result, so it may be bound only by the small cell."], "conventions": "Edges, levels and orbitals count from each functional's own valence edge of amorphous InGaZn₄O₇, where that layer comes nearest to the bare defect, though a lone interstitial inside that layer counts from the edge at its own place. A built-in field makes that edge vary with depth, which moves any energy that changes the charge. A binding energy is what it takes to remove the passivant, and a reaction energy is negative where passivation gives energy off. An energy at an edge or at mid-gap has the Fermi level there in amorphous InGaZn₄O₇, and each defect in its lowest held charge. Atoms keep their numbers in the clean stack, added ones follow those, and z runs across the layers. Each near atom is at its periodic image nearest the defect, so a bond may cross the cell's edge. An IAO charge is an atom's charge in our DFT code's intrinsic atomic orbitals.", "band_edges_eV": {"HSE06": {"amorphous InGaZn₄O₇": {"valence": 0.0, "conduction": 2.47}, "amorphous HfO₂": {"valence": 0.27, "conduction": 5.82}}, "HISS": {"amorphous InGaZn₄O₇": {"valence": 0.0, "conduction": 3.4}, "amorphous HfO₂": {"valence": 0.31, "conduction": 6.66}}, "TASK": {"amorphous InGaZn₄O₇": {"valence": 0.0, "conduction": 2.25}, "amorphous HfO₂": {"valence": 0.09, "conduction": 5.4}}, "r²SCAN": {"amorphous InGaZn₄O₇": {"valence": 0.0, "conduction": 1.32}, "amorphous HfO₂": {"valence": 0.13, "conduction": 4.57}}}, "binding_energy_eV": {"against 2 free F atoms": {"with both in charge 0": {"HSE06": 10.92, "HISS": 11.46, "r²SCAN": 11.52}, "at the valence edge": {"HSE06": 3.06, "HISS": 2.23, "r²SCAN": 5.53}, "at mid-gap": {"HSE06": 5.53, "HISS": 5.63, "r²SCAN": 6.85}, "at the conduction edge": {"HSE06": 8.0, "HISS": 9.02, "r²SCAN": 8.17}}}, "reaction_energy_at_mid-gap_eV": {"exchanging atoms with F₂ molecules": {"HSE06": -3.98, "HISS": -4.33, "r²SCAN": -5.14}, "from 2 HF, giving off H₂": {"HSE06": 1.83, "HISS": 1.75}}, "effect on the gap of amorphous InGaZn₄O₇": {"bare, it has the charge +2 across the gap, as a fixed charge or an ionised donor; with the passivant, it is neutral across the gap": ["HSE06", "HISS", "r²SCAN"]}, "lowest_held_charges_as_the_Fermi_level_rises_through_that_gap": {"bare": {"HSE06": ["+2"], "HISS": ["+2"], "TASK": ["+2"], "r²SCAN": ["+2"]}, "passivated": {"HSE06": ["0"], "HISS": ["0"], "r²SCAN": ["0"]}}, "charge_transition_levels_eV": {"bare": {"+2/+1, which are never the lowest together in HSE06": {"HSE06": 5.23, "HISS": 5.98, "TASK": 4.43}, "+2/0": {"HSE06": 3.93, "HISS": 4.61, "TASK": 3.23, "r²SCAN": 2.99}, "+1/0, which are never the lowest together in HSE06": {"HSE06": 2.64, "HISS": 3.25, "TASK": 2.02}}, "passivated": "No deep level was found."}, "agreement_of_the_functionals": {"spread_of_the_binding_energy_at_mid-gap": "1.32 eV, or 24% of HSE06's binding energy", "all_give_the_reaction_with_the_elements_one_sign": true, "all_give_one_effect_on_the_gap": true}, "bare_at_mid-gap_in_HSE06": [{"charge": "+2", "net_spin_moment_mu_B": 0, "atoms": [{"atom": "Zn29", "bonds_angstrom": {"O68": 1.949, "O129": 2.047, "O116": 2.077, "O243": 2.258, "O122": 2.263}, "iao_charge": 1.49, "iao_charge_in_the_clean_stack": 1.49}, {"atom": "Hf167", "bonds_angstrom": {"O80": 1.989, "O129": 2.085, "O241": 2.093, "O192": 2.113, "O117": 2.113, "O199": 2.127}, "iao_charge": 1.49, "iao_charge_in_the_clean_stack": 1.48}, {"atom": "Hf150", "bonds_angstrom": {"O80": 1.872, "O195": 2.035, "O239": 2.087, "O245": 2.124, "O243": 2.299, "O196": 2.473}, "iao_charge": 1.53, "iao_charge_in_the_clean_stack": 1.57}, {"atom": "Zn24", "bonds_angstrom": {"O84": 1.96, "O129": 1.979, "O236": 2.047, "O78": 2.065}, "bond_angles_degrees": [87.0, 96.5, 97.5, 105.8, 107.7, 146.9], "iao_charge": 1.51, "iao_charge_in_the_clean_stack": 1.5}, {"atom": "O68", "bonds_angstrom": {"Zn36": 1.904, "Zn29": 1.949, "In20": 2.064}, "bond_angles_degrees": [98.2, 99.0, 125.8], "iao_charge": -1.2, "iao_charge_in_the_clean_stack": -1.2}, {"atom": "Zn26", "bonds_angstrom": {"O78": 1.894, "O192": 1.946, "O127": 1.947, "O256": 2.218}, "bond_angles_degrees": [91.9, 93.0, 95.4, 114.9, 115.2, 128.8], "iao_charge": 1.49, "iao_charge_in_the_clean_stack": 1.5}, {"atom": "O129", "bonds_angstrom": {"Zn24": 1.979, "Zn28": 2.039, "Zn29": 2.047, "Hf167": 2.085}, "bond_angles_degrees": [98.1, 98.2, 98.9, 105.5, 106.6, 142.3], "iao_charge": -1.16, "iao_charge_in_the_clean_stack": -1.21}, {"atom": "Zn32", "bonds_angstrom": {"O117": 1.913, "O81": 2.053, "O92": 2.077, "O190": 2.108}, "bond_angles_degrees": [79.6, 83.7, 108.3, 108.5, 117.6, 133.8], "iao_charge": 1.51, "iao_charge_in_the_clean_stack": 1.52}], "distances_across_the_defect_angstrom": {"Zn29–Hf167": 3.31, "Zn29–Hf150": 3.76, "Hf167–Hf150": 3.77}, "new_bonds_angstrom": {"Zn24–O78": 2.06, "Zn26–O256": 2.22, "Zn29–O129": 2.05, "Zn64–O97": 2.25, "O80–Hf167": 1.99, "O133–Hf144": 2.75, "Hf150–O243": 2.3, "Hf171–O202": 2.62}, "broken_bonds_angstrom": {"Zn24–O68": 2.83, "Zn26–O129": 3.14, "Zn32–O241": 2.72, "Zn36–O243": 2.75, "O80–Hf159": 4.0, "O80–Hf176": 3.31, "O119–Hf171": 3.09, "Hf147–O229": 2.86, "Hf150–O234": 3.55, "Hf164–O233": 3.0}, "largest_move_of_a_host_atom_angstrom": {"within 5 Å": 1.74, "beyond": 0.45}, "included_correction_for_periodic_images_eV": 0.08}], "passivated_in_HSE06": [{"charge": "0", "net_spin_moment_mu_B": 0, "atoms": [{"atom": "F264", "bonds_angstrom": {"Zn29": 1.864, "Hf167": 2.158}, "bond_angles_degrees": [125.7], "iao_charge": -0.64}, {"atom": "F265", "bonds_angstrom": {"Hf150": 2.063, "Hf167": 2.099}, "bond_angles_degrees": [128.9], "iao_charge": -0.47}, {"atom": "Zn29", "bonds_angstrom": {"F264": 1.864, "O68": 1.904, "O116": 2.029, "O243": 2.085}, "bond_angles_degrees": [80.7, 91.9, 98.2, 98.7, 106.5, 154.4], "iao_charge": 1.5, "iao_charge_in_the_clean_stack": 1.49}, {"atom": "Hf167", "bonds_angstrom": {"O199": 2.064, "O117": 2.092, "F265": 2.099, "O241": 2.11, "O129": 2.119, "F264": 2.158, "O192": 2.192}, "iao_charge": 1.55, "iao_charge_in_the_clean_stack": 1.48}, {"atom": "Hf150", "bonds_angstrom": {"O239": 2.023, "F265": 2.063, "O80": 2.093, "O195": 2.131, "O196": 2.254, "O245": 2.284, "O234": 2.328}, "iao_charge": 1.63, "iao_charge_in_the_clean_stack": 1.57}, {"atom": "Ga9", "bonds_angstrom": {"O92": 1.833, "O91": 1.855, "O122": 1.858, "O83": 1.888}, "bond_angles_degrees": [95.9, 98.4, 99.8, 110.3, 118.6, 125.4], "iao_charge": 0.99, "iao_charge_in_the_clean_stack": 0.96}, {"atom": "O241", "bonds_angstrom": {"Zn32": 1.983, "Hf169": 2.102, "Hf167": 2.11}, "bond_angles_degrees": [96.7, 117.3, 136.5], "iao_charge": -0.93, "iao_charge_in_the_clean_stack": -0.92}, {"atom": "Zn24", "bonds_angstrom": {"O84": 1.958, "O129": 1.974, "O236": 2.035, "O78": 2.119}, "bond_angles_degrees": [86.9, 89.9, 97.9, 99.5, 113.8, 147.4], "iao_charge": 1.5, "iao_charge_in_the_clean_stack": 1.5}], "distances_across_the_defect_angstrom": {"Zn29–Hf167": 3.58, "Hf167–Hf150": 3.76, "Zn29–Hf150": 4.26}, "new_bonds_angstrom": {"Ga3–O67": 2.17, "Zn24–O78": 2.12, "Zn29–F264": 1.86, "O82–Hf152": 2.49, "Hf150–F265": 2.06, "Hf167–F264": 2.16, "Hf167–F265": 2.1, "Hf171–O202": 2.52}, "broken_bonds_angstrom": {"Ga9–O241": 2.59, "Zn24–O68": 2.92, "O119–Hf171": 3.15, "Hf169–O234": 2.9}, "largest_move_of_a_host_atom_angstrom": {"within 5 Å": 0.48, "beyond": 0.51}, "included_correction_for_periodic_images_eV": 0.0, "near_atoms_angstrom": {"F264": [0.86, 0.21, -0.84], "F265": [-0.89, -0.01, 0.84], "Hf167": [-0.39, 1.8, -0.08], "Hf150": [0.28, -1.24, 2.0], "Zn29": [0.42, -0.94, -2.24], "O234": [1.94, 0.35, 1.66], "O129": [-1.64, 1.15, -1.67], "O243": [-0.14, -2.6, -1.12], "O245": [1.91, -2.17, 0.7], "O241": [1.52, 2.53, -0.59], "O195": [-1.18, -2.67, 1.4], "O199": [-0.16, 2.74, 1.74], "O192": [-2.42, 2.15, 0.66], "O80": [-0.02, 0.33, 3.35], "Zn24": [-2.81, -0.34, -2.21], "O236": [-3.23, -1.65, -0.71], "Zn46": [3.34, -0.74, -1.44], "O116": [2.16, -1.98, -2.31], "O122": [0.66, 1.04, -3.62], "O117": [-0.86, 3.79, -0.55], "O68": [-0.61, -1.52, -3.73], "O239": [1.82, -1.75, 3.22], "Hf169": [3.51, 2.11, -0.03], "O91": [3.47, 1.17, -2.1], "Ga9": [2.13, 2.03, -3.06], "O196": [-0.77, -2.14, 3.79], "Zn32": [1.01, 4.43, -0.77], "O78": [-4.5, 0.76, -1.56], "O92": [1.69, 3.81, -2.91], "O84": [-3.63, -1.35, -3.68], "O83": [3.07, 2.07, -4.7]}}], "higher_forms_with_the_passivant": {"charge 0": {"r²SCAN": [{"eV_higher": 0.04, "net_spin_moment_mu_B": 0, "new_bonds_angstrom": {"Zn24–O78": 2.15, "Zn29–F264": 1.88, "Zn46–O245": 2.23, "O82–Hf152": 2.4, "Hf150–F265": 2.05, "Hf167–F264": 2.16, "Hf167–F265": 2.1, "Hf171–O202": 2.47}, "broken_bonds_angstrom": {"Ga9–O241": 2.6, "Zn24–O68": 2.84, "O119–Hf171": 3.17, "Hf150–O245": 3.09, "Hf169–O234": 3.05}}]}}, "charges_tried_and_not_held_with_the_passivant": {"r²SCAN": {"+2": "a hole lay in the stack's own filled states, wholly or in part", "+1": "the charge or a change of bonds went elsewhere in the stack"}}, "run_times": ["r²SCAN relaxation in our DFT code, 41 runs (262 to 264 atoms): 108 to 1,215 s each on 16 vCPUs (AMD EPYC, Intel Xeon).", "search of the defect's forms with the learned potential PET-MAD, 6 runs (262 to 264 atoms): 395 to 1,190 s each on 16 vCPUs (AMD EPYC, Intel Xeon).", "r²SCAN single point with a search for lower states in our DFT code, 9 runs (262 to 264 atoms): 173 to 541 s each on 32 vCPUs (AMD EPYC).", "r²SCAN rough single points on the proposed forms in our DFT code, 14 runs (262 to 264 atoms): 52 to 417 s each on 16 vCPUs (AMD EPYC, Intel Xeon).", "relaxations with a learned potential, and not DFT, 12 runs (262 to 264 atoms): 8 to 22 s each on one shared H100.", "HSE06 relaxation in our DFT code, 8 runs (262 to 264 atoms): 25 to 52 s each on one H200.", "HSE06 single point with a search for lower states in our DFT code (263 atoms): 1,211 s on 32 vCPUs (AMD EPYC).", "HSE06 relaxation in our DFT code, 2 runs (262 atoms): 25 to 26 s each on one H100.", "HSE06 single point with a search for lower states in our DFT code, 2 runs (262 atoms): 62 s each on one H100.", "HSE06 single point with a search for lower states in our DFT code, 5 runs (262 to 264 atoms): 58 to 68 s each on one H200.", "HISS single point with a search for lower states in our DFT code, 3 runs (262 atoms): 74 to 95 s each on one H100.", "HISS single point with a search for lower states in our DFT code (263 atoms): 1,617 s on 32 vCPUs (AMD EPYC).", "TASK single point with a search for lower states in our DFT code, 4 runs (262 to 263 atoms): 174 to 620 s each on 32 vCPUs (AMD EPYC).", "HISS single point with a search for lower states in our DFT code (264 atoms): 91 s on one H200.", "HSE06 relaxation in our DFT code (264 atoms): 795 s on 32 vCPUs (AMD EPYC)."]}